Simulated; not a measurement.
{"formula": "SbSI", "space_group": "Pnma", "property": "relaxed structure and ground state", "method": {"name": "vdW-DF2", "program": "VASP 6.6.1", "in_general": "The crystal is relaxed with density functional theory in VASP, a plane-wave PAW code, using vdW-DF2, a nonlocal van der Waals functional, with spin. DFT starts from a learned potential's guess (PET-MAD or PET-OMat) where that lies near the starting structure, and from the starting structure too where the guess goes far. A few collinear magnetic orders are tried wherever a moment survives, and the relaxation keeps the starting symmetry unless such an order lowers it. All this is at 0 K, for perfectly ordered crystals, without zero-point energy, spin–orbit coupling or a Hubbard U. VASP gives the energies, forces and stresses, and our own optimiser moves the atoms and the cell, with the stress corrected for the finite cutoff.", "caveats": ["Spin–orbit coupling, which is left out, may narrow this gap. In our tests on 207 iodides, pooled over methods from PBE and r²SCAN to hybrids and G₀W₀, it took 0.2 eV off the gap in the median, and up to 0.5."]}, "values": {"volume_Å3_per_atom": 35.11, "density_g_per_cm3": 4.43, "formation_energy_eV_per_atom": -0.349, "band_gap_eV": 1.48, "least_direct_gap_eV": 1.56, "magnetic_order": "none"}, "structure": {"cell": {"a": 9.111, "b": 4.275, "c": 10.815}, "sites": [["Sb", "4c", 0.1077, 0.25, 0.1241], ["S", "4c", 0.3463, 0.25, 0.46], ["I", "4c", 0.0096, 0.25, 0.6736]], "relaxed_in": "vdW-DF2", "starting_structure": "a measured one from the Crystallography Open Database", "before_relaxation": {"space_group": "Pnma", "cell": {"a": 8.52, "b": 4.1, "c": 10.13}, "sites": [["Sb", "4c", 0.1189, 0.25, 0.1243], ["S", "4c", 0.3404, 0.25, 0.4502], ["I", "4c", 0.008, 0.25, 0.6724]]}}, "measured": ["Measured at an unlisted temperature: a = 8.520 Å, b = 4.100 Å and c = 10.130 Å (Kikuchi et al., Journal of the Physical Society of Japan 23, 337, 1967; COD 1537520). The relaxed volume is 19.0% larger. In the measured cell, the relaxed fractional coordinates put every atom within 0.12 Å of its measured place."], "notes_on_the_results": {"notes": ["Relaxed SbSI: space group Pnma, 12 atoms in the primitive cell, 35.11 Å³ per atom, 4.43 g/cm³", "Neighbours: Sb has 3 S (1 at 2.55 and 2 at 2.81 Å) and 2 I at 3.24 Å. S has 3 Sb (1 at 2.55 and 2 at 2.81 Å). I has 2 Sb at 3.24 Å (83° apart). The shortest Sb–Sb distance is 3.95 Å.", "The strongest bonds, judged by their lengths, form chains, and the shortest contact between those is S–I at 3.84 Å.", "DFT ends in this structure both from the starting structure and from a learned potential's guess.", "Formation energy: −0.349 eV per atom, from rhombohedral Sb (space group R-3m), orthorhombic S₈ (space group Fddd) and solid I₂ (space group Cmce).", "Magnetism: no moments survive from a start with parallel spins.", "Band gap (vdW-DF2): 1.48 eV, indirect, from a point near k = (0.5, 0.14, 0) to the zone-boundary point k = (0.5, 0, 0.5). The least direct gap is 1.56 eV, at a point near k = (0.31, 0, 0.41). Spin–orbit coupling, which is left out, may narrow this gap. In our tests on 207 iodides, pooled over methods from PBE and r²SCAN to hybrids and G₀W₀, it took 0.2 eV off the gap in the median, and up to 0.5. Here k is in the reciprocal axes of the conventional cell."]}, "run_times": {"this_calculation": ["VASP, vdW-DF2 single point, 2 runs (12 atoms, spin-polarised, light settings): 57 s (16 k-points) and 66 s (12 k-points) on 16 vCPUs (AMD EPYC).", "The learned potential PET-OMat, finite-difference Hessian to precondition DFT's relaxation, 4 runs (12 atoms): 7 to 8 s each on 4 vCPUs (AMD EPYC), summing to 30 s.", "VASP, vdW-DF2 relaxation, 4 runs (12 atoms): from 1.9 min (8 k-points, 3 steps) to 8.8 min (12 k-points, 5 steps) on 16 vCPUs, summing to 20 min.", "VASP, vdW-DF2 single point with band energies (12 atoms, 24 k-points, bands at 140 k-points): 7.8 min on 16 vCPUs (Intel Xeon).", "Together these used 8.0 vCPU-hours."]}}